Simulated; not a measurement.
{"formula": "Ba4YCo3O12", "space_group": "C2/m", "property": "surface energy and work function", "of": {"face": "(1 0 0)", "termination": "O, with Ba at 0.10 Å beneath it as cut"}, "method": {"name": "r²SCAN on a slab", "program": "dft", "known_error": "In our r²SCAN tests on four faces of Fe and Ni, work functions were 0.25 to 1.0 eV too low, and Fe's mean surface energy matched measurement; other magnets' are untested."}, "notes": ["The slab was started in the crystal's magnetic order, and no other was tried at the face.", "The surface stress is rough: in our test on one face of a metal, it went from 0.8 to 1.9 N/m with the mesh and the thickness.", "The moments are sizes, for each element's outermost atoms, however deep those lie. Each is within a sphere whose radius is about 0.4 of its atom's shortest bond, so a change in that bond at the face changes the value by that alone.", "The cut breaks 27.9 Ba–O (2.88 to 3.02 Å) and 3.5 Co–O (1.82 Å) bonds per nm², for the two new faces together.", "The slab's atoms weren't shaken in DFT, so any distortion that orders the orbitals at the face may have been missed. In our tests with a U on six faces whose ions have a choice of orbitals, shaking lowered two surface energies, by 12 and 23%.", "The slab is bare and stoichiometric. A learned potential (PET-OMat) chose its cut and starting positions, from which r²SCAN relaxed it. A reconstruction may have been missed, and no other thickness was tried.", "The remaining notes are on the crystal's structure and ground state.", "Without a U, r²SCAN can turn an insulating oxide or halide with moments into a metal.", "r²SCAN can give a metal moments that are too large, or that the real one lacks, and can choose the wrong order."], "caution": "Some of these results are doubtful; see the notes after them.", "structure": {"cell": {"a": 9.964, "b": 5.749, "c": 9.98, "beta": 109.61}, "sites": [["Ba", "4i", 0.1292, 0, 0.3875], ["Ba", "4i", 0.2861, 0, 0.8585], ["Y", "2a", 0, 0, 0], ["Co", "2d", 0, 0.5, 0.5], ["Co", "4i", 0.4138, 0, 0.2392], ["O", "4i", 0.2252, 0, 0.1362], ["O", "4i", 0.3972, 0, 0.626], ["O", "8j", 0.0448, 0.269, 0.8647], ["O", "8j", 0.113, 0.2839, 0.6247]], "relaxed_in": "r²SCAN", "starting_structure": "a guess, made by putting other elements into another crystal's structure, and relaxing or resizing it with learned potentials", "slab": {"atoms": 60, "thickness_A": 14.1, "surface_cell": {"a": 5.75, "b": 9.97, "gamma": 89.9}}}, "values": {"surface_energy_J_per_m2": 0.9, "work_function_eV": 4.27, "tensile_surface_stress_averaged_over_directions_N_per_m": 0.8, "outer_atoms_move_out_from_slab_middle_A": {"O": -0.11}, "moment_within_spheres_of_topmost_atoms_μB": {"Co": 2.05}, "their_moment_within_spheres_in_the_crystal_μB": {"Co": 1.0}}, "ground_state": {"method": "r²SCAN", "program": "dft", "energy_above_hull_meV_per_atom": 5, "magnetic_order": "ferromagnetic", "kind_of_order_is_decided_in_this_method": false}, "notes_on_the_results": {"notes": ["In r²SCAN+U (U = 2.3 eV on Co) the crystal has a gap of 0.40 eV. Here it's relaxed and cut without the U, which our slabs keep only for closed shells, or for magnets with a clear gap. The slab's d or f electrons may still have settled in other orbitals than the crystal's, which isn't checked directly.", "The remaining notes are on the crystal's structure and ground state.", "The crystal's structure is within 0.1 Å of space group R-3m.", "The magnetic order is undecided, since the lowest states are too close to rank with confidence."]}, "run_times": {"this_property": ["The learned potential PET-OMat, first guess at the structure, which DFT may not use (20 atoms): 8 s on 4 vCPUs (AMD EPYC).", "The learned potential PET-OMat, screening and relaxations of candidate slabs, 4 runs: from 60 s (at most 96 atoms, 1 face) to 3.6 min (at most 160 atoms, 4 faces) on 16 vCPUs, summing to 11 min.", "r²SCAN relaxation in a fixed cell, 3 runs (spin-polarised, cell with vacuum): from 2.0 min (40 atoms, 49 k-points, 5 steps) to 8.8 min (60 atoms, 28 k-points, 11 steps) on 16 vCPUs (AMD EPYC), summing to 17 min.", "r²SCAN single point, 6 runs (spin-polarised): from 2.2 min (20 atoms, 700 k-points) to 7.5 min (60 atoms, 60 k-points, cell with vacuum) on 16 vCPUs (AMD EPYC), summing to 23 min.", "Together these used 14 vCPU-hours.", "These runs were for 3 cuts of its faces together."]}}